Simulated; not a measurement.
{"formula": "C4H4Br2CuN8O6", "space_group": "P2_1/c", "property": "band gap", "method": {"name": "HSE06, without phonons or spin–orbit coupling", "program": "dft", "known_error": "In our tests on nine magnetic oxides of copper, HSE06's gap was always wider than the measured one, by 1.4 eV on average."}, "notes": ["The least direct gap is taken within one spin.", "HSE06's band edges were sought on its k-mesh, at points where the ground state's bands lie at or near their edges, and where its own levels pointed to a narrower gap. So a place that symmetry doesn't fix is usually taken from those bands, and is only rough.", "Excitations within a partly filled d shell can absorb light far below this gap.", "Coordinates of k are in the reciprocal axes of the conventional cell.", "The remaining notes are on the crystal's structure and ground state.", "r²SCAN+rVV10 can choose the wrong magnetic order, or give one to a crystal that really has none."], "caution": "The crystal's structure or ground state is in some doubt; see the notes after the results.", "values": {"band_gap_eV": 3.66, "gap_type": "between opposite spins", "valence_top_at": "near k = (0, 0.33, 0)", "conduction_bottom_at": "zone-boundary point k = (0.5, 0, 0)", "least_direct_gap_eV": 3.67, "least_direct_gap_at": "zone-boundary point k = (0.5, 0, 0)", "sizes_of_the_largest_moments_within_atomic_spheres_μB": {"Cu": 0.75}}, "structure": {"cell": {"a": 9.355, "b": 6.646, "c": 9.238, "beta": 94.25}, "sites": [["Cu", "2a", 0, 0, 0], ["C", "4e", 0.228, 0.2041, 0.4596], ["C", "4e", 0.4032, 0.1839, 0.1096], ["O", "4e", 0.0254, 0.5304, 0.288], ["O", "4e", 0.1169, 0.6947, 0.0597], ["O", "4e", 0.3049, 0.5455, 0.2583], ["N", "4e", 0.1834, 0.1405, 0.0293], ["N", "4e", 0.293, 0.0686, 0.1234], ["N", "4e", 0.3674, 0.1718, 0.5062], ["N", "4e", 0.4413, 0.0073, 0.4641], ["H", "4e", 0.1674, 0.1163, 0.3783], ["H", "4e", 0.5082, 0.1688, 0.1662], ["Br", "4e", 0.1595, 0.6836, 0.2365]], "relaxed_in": "r²SCAN+rVV10", "starting_structure": "a measured one from the Crystallography Open Database"}, "ground_state": {"method": "r²SCAN+rVV10", "program": "dft", "energy_above_hull_meV_per_atom": 840, "band_gap_eV": 1.56, "magnetic_order": "ferromagnetic", "kind_of_order_is_decided_in_this_method": false}, "notes_on_the_results": {"notes": ["The valence top is in the minority spin, and the conduction bottom in the other.", "The remaining notes are on the crystal's structure and ground state.", "The magnetic order is undecided, since the lowest states are too close to rank with confidence."]}, "run_times": {"this_property": ["HSE06 single point with band energies (50 atoms, 18 k-points, bands at 7 k-points, spin-polarised): 80 s on 32 vCPUs (AMD EPYC)."]}}